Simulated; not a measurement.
{"formula": "Sr2AlNbO6", "space_group": "Fm-3m", "property": "relaxed structure and ground state", "method": {"name": "PBEsol", "program": "dft", "in_general": "The crystal is relaxed with density functional theory in a plane-wave PAW code, using PBEsol, a GGA functional, with spin. DFT starts from a learned potential's guess (PET-MAD or PET-OMat) where that lies near the starting structure, and from the starting structure too where the guess goes far. A few collinear magnetic orders are tried wherever a moment survives, and the relaxation keeps the starting symmetry unless such an order lowers it. All this is at 0 K, for perfectly ordered crystals, without zero-point energy, spin–orbit coupling, a Hubbard U or long-range dispersion forces."}, "structure": {"cell": {"a": 7.765}, "sites": [["Sr", "8c", 0.25, 0.25, 0.25], ["Al", "4a", 0, 0, 0], ["Nb", "4b", 0.5, 0.5, 0.5], ["O", "24e", 0.2456, 0, 0]], "relaxed_in": "PBEsol", "starting_structure": "a calculated one from the Materials Cloud three-dimensional crystals database, as copied in the data set Massive Atomic Diversity", "before_relaxation": {"space_group": "Fm-3m", "cell": {"a": 7.768}, "sites": [["Sr", "8c", 0.25, 0.25, 0.25], ["Al", "4a", 0, 0, 0], ["Nb", "4b", 0.5, 0.5, 0.5], ["O", "24e", 0.2455, 0, 0]]}}, "values": {"volume_Å3_per_atom": 11.71, "density_g_per_cm3": 5.55, "formation_energy_eV_per_atom": -3.101, "band_gap_eV": 3.06, "least_direct_gap_eV": 3.06, "magnetic_order": "none"}, "notes_on_the_results": {"notes": ["Relaxed Sr₂AlNbO₆: space group Fm-3m, 10 atoms in the primitive cell, 11.71 Å³ per atom, 5.55 g/cm³", "Neighbours: Sr has 12 O at 2.75 Å [SrO₁₂ cuboctahedron]. Al has 6 O at 1.91 Å [AlO₆ octahedron]. Nb has 6 O at 1.98 Å [NbO₆ octahedron]. O has 1 Al at 1.91 Å, 1 Nb at 1.98 Å (Al–O–Nb 180°) and 4 Sr at 2.75 Å. The shortest Sr–Al distance is 3.36 Å, Sr–Nb 3.36 Å, Sr–Sr 3.88 Å and Al–Nb 3.88 Å.", "Formation energy: −3.101 eV per atom, from fcc Sr (space group Fm-3m), fcc Al (space group Fm-3m), bcc Nb (space group Im-3m) and O₂ molecules.", "Magnetism: no moments survive from a start with parallel spins.", "Band gap (PBEsol): 3.06 eV, direct, at Γ."]}, "run_times": {"this_calculation": ["PBEsol single point, 2 runs (10 atoms): 3 s (4×4×4 k-mesh, spin-polarised) and 3 s (7×7×7 k-mesh) on 4 vCPUs (AMD EPYC).", "PBEsol relaxation (10 atoms, 4×4×4 k-mesh, 4 steps): 4 s on 4 vCPUs (AMD EPYC).", "PBEsol single point with band energies, 2 runs (10 atoms, 5×5×5 k-mesh): 3 s (bands at 2 k-points) and 4 s (bands at 32 k-points) on 4 vCPUs (AMD EPYC).", "Together these used 68 vCPU-seconds."]}}